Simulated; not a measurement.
{"formula": "C6H13Cl2CoN5O4", "space_group": "P-1", "property": "Bader charges", "method": {"name": "r²SCAN+rVV10, with Bader's analysis of the density", "program": "our DFT code", "known_error": "In our tests on over 100 crystals, our DFT code's and VASP's mean charges of an element differed by 0.01 e in the median, and by about 0.3 e at most, in perchlorates, where our DFT code's match a calculation with all the electrons."}, "notes": ["Sites are numbered by element in the order of the structure's list, and are given only where an element's atoms differ by 0.05 e or more.", "A Bader charge is not an oxidation state: in a salt it's usually smaller, and in an alloy it also counts how the atoms share the space.", "Our own script averages the atoms' charges, and gives any maximum of the density on a bond between two like atoms of a non-metal or metalloid to those atoms.", "The remaining notes are on the crystal's structure and ground state.", "Without a U, the gap in r²SCAN+rVV10 of a compound with moments on an open d shell can be several times too narrow.", "r²SCAN+rVV10 can choose the wrong magnetic order, or give one to a crystal that really has none."], "values": {"mean_charges_e": {"Co": 1.39, "C": 0.34, "O": -1.25, "N": -0.63, "H": 0.47, "Cl": -0.73}, "charges_of_unlike_sites_e": {"C1": 1.01, "C2": 0.04, "C3": 0.0, "C4": 0.49, "C5": 0.03, "C6": 0.49, "N1": -0.21, "N2": -0.15, "N3": -0.69, "N4": -0.72, "N5": -1.36, "H1": 0.64, "H2": 0.16, "H3": 0.64, "H4": 0.61, "H5": 0.65, "H6": 0.63, "H7": 0.61, "H8": 0.17, "H9": 0.13, "H10": 0.62, "H11": 0.63, "H12": 0.52, "H13": 0.17}, "mean_basin_volumes_Å3": {"Co": 9.6, "C": 9.0, "O": 17.4, "N": 12.1, "H": 3.0, "Cl": 30.3}}, "structure": {"cell": {"a": 6.348, "b": 9.65, "c": 10.966, "alpha": 110.58, "beta": 96.63, "gamma": 105.78}, "sites": [["Co", "2i", 0.0816, 0.1386, 0.2967], ["C", "2i", 0.1843, 0.3444, 0.9106], ["C", "2i", 0.2267, 0.4891, 0.1533], ["C", "2i", 0.2467, 0.4903, 0.028], ["C", "2i", 0.2843, 0.6295, 0.2623], ["C", "2i", 0.3222, 0.6346, 0.0169], ["C", "2i", 0.3741, 0.7718, 0.1286], ["O", "2i", 0.0669, 0.8265, 0.5425], ["O", "2i", 0.2369, 0.1293, 0.1397], ["O", "2i", 0.2426, 0.3809, 0.3805], ["O", "2i", 0.3175, 0.5349, 0.6481], ["N", "2i", 0.0703, 0.1039, 0.7839], ["N", "2i", 0.1077, 0.1842, 0.708], ["N", "2i", 0.1172, 0.2004, 0.9114], ["N", "2i", 0.1808, 0.3359, 0.7855], ["N", "2i", 0.3563, 0.7657, 0.2476], ["H", "2i", 0.0107, 0.8485, 0.4664], ["H", "2i", 0.1632, 0.3806, 0.1662], ["H", "2i", 0.1764, 0.1306, 0.0539], ["H", "2i", 0.231, 0.862, 0.5617], ["H", "2i", 0.2488, 0.4306, 0.4768], ["H", "2i", 0.2659, 0.4673, 0.6957], ["H", "2i", 0.274, 0.6278, 0.6881], ["H", "2i", 0.2741, 0.6375, 0.3621], ["H", "2i", 0.337, 0.6417, 0.9219], ["H", "2i", 0.3932, 0.1336, 0.1449], ["H", "2i", 0.3987, 0.4071, 0.3711], ["H", "2i", 0.3938, 0.8716, 0.3288], ["H", "2i", 0.4322, 0.8876, 0.1274], ["Cl", "2i", 0.2452, 0.8436, 0.8326], ["Cl", "2i", 0.407, 0.1145, 0.4231]], "relaxed_in": "r²SCAN+rVV10", "starting_structure": "a measured one from the Crystallography Open Database"}, "ground_state": {"method": "r²SCAN+rVV10", "program": "our DFT code", "energy_above_hull_meV_per_atom": 184, "magnetic_order": "antiferromagnetic"}, "notes_on_the_results": {"notes": ["The remaining notes are on the crystal's structure and ground state.", "Its volume ends 5% smaller than in the measured structure from which it began. The calculation leaves out thermal and zero-point expansion."]}, "run_times": {"this_property": ["Our DFT code, r²SCAN+rVV10 single point with Bader charges (124 atoms, 48 k-points, spin-polarised): 12 min on 16 vCPUs (Intel Xeon)."]}}